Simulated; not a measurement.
{"formula": "AlB", "space_group": "R3m", "property": "plasma frequency and Fermi velocity", "method": {"name": "r²SCAN", "program": "The DFT code and BoltzTraP2 26.3.1", "known_error": "In our tests on 28 metals, its plasma frequencies missed the measured ones by 13% in the median and were mostly too high, most of all in the magnets Fe and FeSn, at 1.7 and 2.6 times the measured."}, "notes": ["BoltzTraP2 interpolated the bands from 512 irreducible k-points. The sums over the Fermi surface are at 300 K, without spin–orbit coupling. The plasma frequency is Drude's, unscreened. All electrons are taken to have one mean free path λ, which isn't calculated. Correlations that make electrons heavier are left out."], "values": {"plasma_frequency_eV": 8.44, "rms_fermi_velocity_1e5_m_per_s": 13.5, "resistivity_times_mean_free_path_1e-16_ohm_m2": 9.59, "lowest_plasma_frequency_eV": 7.98, "highest_plasma_frequency_eV": 9.28, "resistivity_times_mean_free_path_along_best_axis_1e-16_ohm_m2": 7.95, "resistivity_times_mean_free_path_along_worst_axis_1e-16_ohm_m2": 10.7}, "structure": {"cell": {"a": 2.997, "c": 17.12}, "sites": [["Al", "3a", 0, 0, 0], ["Al", "3a", 0, 0, 0.4617], ["B", "3a", 0, 0, 0.2232], ["B", "3a", 0, 0, 0.8769]], "relaxed_in": "r²SCAN", "starting_structure": "a calculated one from the Alexandria database"}, "ground_state": {"method": "r²SCAN", "program": "dft", "energy_above_hull_meV_per_atom": 97, "magnetic_order": "none"}, "notes_on_the_results": {"notes": ["The plasma frequency is 7.98 eV in the ab plane and 9.28 along c, with a root mean square of 8.44. On their own k-mesh, these sums have 0.16 states per eV and atom at the Fermi level.", "The resistivity times λ is 10.7 × 10⁻¹⁶ Ω m² in the ab plane and 7.95 along c, with a harmonic mean of 9.59.", "The remaining notes are on the crystal's structure and ground state.", "The crystal's relaxation began in space group Cm with 4 atoms in the primitive cell, and ended within 0.03 Å of the higher symmetry of space group R3m."]}, "run_times": {"this_property": ["r²SCAN single point with band energies, 3 runs (4 atoms, 1,323 k-points): from 6 s (bands at 213 k-points) to 16 s (bands at 320 k-points) on 4 vCPUs, summing to 28 s.", "BoltzTraP2, band interpolation and Boltzmann transport, 2 runs (4 atoms, 5 bands): 11 s (213 irreducible k-points) and 15 s (512 irreducible k-points) on 4 vCPUs (Intel Xeon).", "Together these used 3.6 vCPU-minutes."]}}